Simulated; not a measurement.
{"formula": "Yb", "space_group": "Fm-3m", "property": "relaxed structure and ground state", "method": {"name": "r²SCAN0", "program": "dft", "in_general": "The crystal is relaxed with density functional theory in a plane-wave PAW code, using r²SCAN0, a hybrid of r²SCAN with a quarter of exact exchange, with spin. DFT starts from a learned potential's guess (PET-MAD or PET-OMat) where that lies near the starting structure, and from the starting structure too where the guess goes far. A few collinear magnetic orders are tried wherever a moment survives, and the relaxation keeps the starting symmetry unless such an order lowers it. All this is at 0 K, for perfectly ordered crystals, without zero-point energy, spin–orbit coupling, a Hubbard U or long-range dispersion forces. Here r²SCAN relaxes each crystal first and searches its magnetic orders. r²SCAN0 then relaxes it again on a coarser k-mesh, and its energy is corrected to the usual mesh by the change that r²SCAN shows between the two. In HSE06, where we tested it, that leaves an error of about 2 meV per atom in an insulator, and up to 20 in a metal. Where both functionals give a crystal no moments and a gap of over 0.15 eV, and r²SCAN shows that the coarser mesh displaces its structure, that is corrected in the same way."}, "notes": ["Yb's 4f electrons are in the valence. Functionals often place such levels poorly, and we haven't tested r²SCAN0 on them.", "r²SCAN0 began from r²SCAN's result, and ran on a coarser k-mesh. Its energy is corrected to the usual mesh by the change that r²SCAN shows between the two, which in a metal leaves it uncertain by 5 to 20 meV per atom."], "values": {"volume_Å3_per_atom": 43.42, "density_g_per_cm3": 6.62, "formation_energy_eV_per_atom": 0.0, "band_gap_eV": 0.0, "magnetic_order": "none"}, "structure": {"cell": {"a": 5.58}, "sites": [["Yb", "4a", 0, 0, 0]], "relaxed_in": "r²SCAN0", "starting_structure": "a measured one from the Crystallography Open Database", "before_relaxation": {"space_group": "Fm-3m", "cell": {"a": 5.486}, "sites": [["Yb", "4a", 0, 0, 0]]}}, "measured": ["Measured at an unlisted temperature: a = 5.486 Å (Spedding et al., Acta Crystallographica, 1956; COD 9010997). The relaxed volume is 5.2% larger."], "notes_on_the_results": {"notes": ["Relaxed Yb: space group Fm-3m, 1 atom in the primitive cell, 43.42 Å³ per atom, 6.62 g/cm³", "Neighbours: Yb has 12 Yb at 3.95 Å [cuboctahedron].", "Formation energy: 0.000 eV per atom, from fcc Yb (space group Fm-3m).", "Magnetism: no moments. No lower state with moments came from a search in r²SCAN.", "r²SCAN had relaxed the crystal to 35.13 Å³ per atom.", "Band gap (r²SCAN0): none, so it is a metal."]}, "run_times": {"this_calculation": ["r²SCAN single point, 5 runs (1 atom): from 2 s (1,024 k-points) to 21 s (12×12×12 k-mesh, spin-polarised, light settings) on 4 vCPUs (Intel Xeon), summing to 39 s.", "r²SCAN relaxation, 3 runs (1 atom): from 7 s (14×14×14 k-mesh, 2 steps) to 79 s (2,000 k-points, spin-polarised, 9 steps) on 4 vCPUs (Intel Xeon), summing to 97 s.", "r²SCAN0 relaxation, 2 runs (1 atom): 1.9 min (1,024 k-points, 4 steps) and 4.5 min (11×11×11 k-mesh, 10 steps) on 16 vCPUs (Intel Xeon).", "Together these used 1.9 vCPU-hours."]}}